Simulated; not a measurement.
{"formula": "KBa4Sb3O", "space_group": "I4/mcm", "property": "vacancy", "of": {"defect": "K vacancy", "charge": 0}, "method": {"name": "r²SCAN+rVV10 supercell, relaxed in a fixed cell", "program": "dft", "known_error": "In 25 pure metals the vacancy's energy was 0.3 eV from the measured one on average and up to 1.1 eV off, and five vacancies other than O's in compounds with a gap were 0.2 to 1.1 eV too low; no alloy or metallic compound was checked, and of magnetic compounds only two oxides, whose O vacancies were 0.3 and 0.9 eV too high."}, "notes": ["It is in a supercell of 72 atoms that repeats every 12.5 Å.", "In the compound the chemical potential of K is at most its element's, and wherever it is lower, the vacancy costs less by as much.", "Only the neutral defect was calculated, though in a crystal with a gap a charged one may cost less.", "The values leave out spin–orbit coupling.", "The remaining notes are on the crystal's structure and ground state.", "The gap in r²SCAN+rVV10 is typically 20 to 30% too narrow, by our tests."], "values": {"formation_energy_with_its_atom_put_in_its_element_eV": 2.04, "the_same_with_no_atom_moved_eV": 2.19, "element_as": "bcc K (space group Im-3m)", "change_of_net_moment_muB": 0.9}, "structure": {"cell": {"a": 8.839, "c": 16.552}, "sites": [["K", "4c", 0, 0, 0], ["Ba", "16l", 0.159, 0.659, 0.1546], ["Sb", "4a", 0, 0, 0.25], ["Sb", "8h", 0.3843, 0.8843, 0], ["O", "4b", 0, 0.5, 0.25]], "relaxed_in": "r²SCAN+rVV10", "starting_structure": "a calculated one from the Materials Project"}, "ground_state": {"method": "r²SCAN+rVV10", "program": "dft", "energy_above_hull_meV_per_atom": 0, "magnetic_order": "none"}, "notes_on_the_results": {"notes": ["Relaxing moves the nearest atoms: 6 Sb by up to 0.16 Å outwards; 8 Ba by 0.09 Å inwards.", "The crystal's gap in r²SCAN+rVV10 is 1.30 eV, and the vacancy leaves 1.0 empty states about 0.1 eV above the valence band.", "A learned potential (PET-OMat) gave DFT its first guess, and found no other low minimum by pushing the atoms around this vacancy."]}, "run_times": {"this_property": ["The learned potential PET-OMat, relaxations of a supercell with a vacancy (71 atoms, 1 defect position): 44 s on 16 vCPUs (Intel Xeon).", "r²SCAN+rVV10 relaxation in a fixed cell, 3 runs (4 k-points): from 19 s (72 atoms, 4 steps) to 57 s (71 atoms, spin-polarised, 2 steps) on 16 vCPUs, summing to 99 s.", "r²SCAN+rVV10 single point, 4 runs (71 atoms, spin-polarised): from 46 s to 78 s (both of those: 4 k-points) on 16 vCPUs (Intel Xeon), summing to 4.1 min.", "r²SCAN+rVV10 single point (18 atoms, 32 k-points): 19 s on 4 vCPUs (Intel Xeon 6975P-C).", "Together these used 1.8 vCPU-hours.", "Its runs, timed or not, include those on the perfect crystal, but not any shared ones behind its element's energy."]}}